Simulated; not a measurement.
{"series": "Ru(tmm)(CO)3* + O* → Ru(CH2C(CH)CH2)(CO)3* + OH* (tmm is trimethylenemethane, C4H6) on Ru(0001)", "what_changes": "the layer that covers the face", "about": "These values are gathered from the members' own records, and the series may have further members that aren't given here. A pair of members is compared in the methods that have both. The methods disagree on it if two put it in opposite orders, each by more than any stated margin, and it's otherwise too close to tell if one is within that margin. Signs are counted likewise. A percentage is null where the mean size is within the margin. Agreement between methods doesn't show that they're right.", "quantities": [{"quantity": "the top above the reactants, in eV", "methods_and_checks": ["Plane-wave PAW DFT. rev-vdW-DF2 made the structures and vibrations, from starts that learned potentials proposed, and r²SCAN+rVV10, optB88-vdW and RPBE are single points on those structures. optB88-vdW is close kin to rev-vdW-DF2, so their agreement shows little. RPBE has no dispersion, so it binds large fragments too weakly, to the slab and to each other. A star marks what is adsorbed. Energies are electronic, with no zero-point energy unless they say so. PET-MAD ran with D3 dispersion. A covered cell keeps its whole layer, and no barrier to getting through that is counted. Against 15 barriers of small molecules on Ru, Rh, Ir and NiAl, derived from measurements (three are those of functionals that match molecular beams, one of them RPBE), the mean absolute error was 0.41 eV (46% of the mean size) in rev-vdW-DF2, 0.50 (55%) in r²SCAN+rVV10, 0.35 (39%) in optB88-vdW and 0.16 (18%) in RPBE. On average rev-vdW-DF2 put the 7 from the gas 0.56 eV (77%) too low, the 5 splittings on the surface 0.29 eV (31%) too low and the 3 recombinations 0.28 eV (22%) too high. In rev-vdW-DF2, 29 differences between them of over 0.2 eV (0.87 on average) were 58% off, and 86% had the right sign. So rev-vdW-DF2 missed our pass mark (0.2 eV and 25%, with differences under 50% off and 85% right in sign). RPBE met it. Trends between faces are barely tested. No measured case had a halogen, a precursor or a large ligand, or was on Mo or a silicide. That check is of clean faces. Among spectators only two values were checked, water's binding among O on Ru and CO's barrier to burning among O on Rh (with 0.44 of a layer, against the measured 0.5), and the mean absolute error was 0.18 eV (20% of the mean size) in rev-vdW-DF2, 0.33 (37%) in r²SCAN+rVV10, 0.18 (21%) in optB88-vdW and 0.27 (30%) in RPBE. These are too few for a pass."], "members": [{"member": "none", "rev-vdW-DF2": 1.5, "r²SCAN+rVV10": 1.6, "optB88-vdW": 1.6, "RPBE": 1.65}, {"member": "O*, 8 in the cell, or 5.0 a nm²", "note": "Its own record lists doubts.", "rev-vdW-DF2": 1.4, "r²SCAN+rVV10": 1.55, "optB88-vdW": 1.45, "RPBE": 1.49}, {"member": "O*, 16 in the cell, or 10.1 a nm²", "note": "Its own record lists doubts.", "rev-vdW-DF2": 1.61, "r²SCAN+rVV10": 1.63, "optB88-vdW": 1.68, "RPBE": 1.88}], "agreement": {"margin": 0.05, "all methods but RPBE": {"on_each_member's_sign": {"agree": 3, "disagree": 0}, "on_each_pair's_order": {"agree": 1, "disagree": 0, "too_close_to_tell": 2}}, "all methods": {"on_each_member's_sign": {"agree": 3, "disagree": 0}, "on_each_pair's_order": {"agree": 1, "disagree": 0, "too_close_to_tell": 2}}, "r²SCAN+rVV10 against rev-vdW-DF2": {"on_each_member's_sign": {"agree": 3, "disagree": 0}, "on_each_pair's_order": {"agree": 1, "disagree": 0, "too_close_to_tell": 2}, "mean_difference": 0.09, "mean_absolute_difference_as_percent_of_the_mean_size": 6.0, "mean_absolute_difference_in_changes_between_members_as_percent_of_their_mean_size": 61.9}, "optB88-vdW against rev-vdW-DF2": {"on_each_member's_sign": {"agree": 3, "disagree": 0}, "on_each_pair's_order": {"agree": 3, "disagree": 0}, "mean_difference": 0.0733, "mean_absolute_difference_as_percent_of_the_mean_size": 4.9, "mean_absolute_difference_in_changes_between_members_as_percent_of_their_mean_size": 23.8}, "RPBE against rev-vdW-DF2": {"on_each_member's_sign": {"agree": 3, "disagree": 0}, "on_each_pair's_order": {"agree": 3, "disagree": 0}, "mean_difference": 0.17, "mean_absolute_difference_as_percent_of_the_mean_size": 11.3, "mean_absolute_difference_in_changes_between_members_as_percent_of_their_mean_size": 85.7}}}]}